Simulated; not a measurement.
{"formula": "BiRu2O6", "space_group": "P-31m", "property": "surface energy and band edges", "of": {"face": "(0 0 0 1)", "termination": "half a plane of Bi, with 3 O at 1.40 Å beneath it as cut"}, "method": {"name": "r²SCAN on a slab, with HSE06 for the band edges that are marked so", "program": "dft", "known_error": "Magnets with a gap are untested, and on ten faces of other crystals ionisation energies were on average 0.8 eV too low in r²SCAN and 0.4 eV off in HSE06, and up to 1.7 and 1.1 too low."}, "notes": ["Those differ slightly, which adds to the error of any difference between the runs, and can by itself fail a check.", "The slab was started in the crystal's magnetic order, and no other was tried at the face.", "The moments are sizes, for each element's outermost atoms, however deep those lie. Each is within a sphere whose radius is about 0.4 of its atom's shortest bond, so a change in that bond at the face changes the value by that alone.", "The cut leaves half of one plane on each side, and a face that ends in a whole plane can have very different values.", "The cut breaks 12.8 Bi–O (2.35 Å) bonds per nm², for the two new faces together.", "The slab's atoms weren't shaken in DFT, so any distortion that orders the orbitals at the face may have been missed. In our tests with a U on six faces whose ions have a choice of orbitals, shaking lowered two surface energies, by 12 and 23%.", "The slab is bare and stoichiometric. A learned potential (PET-OMat) chose its cut and starting positions, from which r²SCAN relaxed it, with its middle held. A reconstruction may have been missed.", "The remaining notes are on the crystal's structure and ground state.", "The ground state's two gaps alone don't show whether spin–orbit coupling has inverted the bands.", "The magnetic orders were compared without spin–orbit coupling, which is strong on Ru, and can change which is lowest.", "r²SCAN can choose the wrong magnetic order, or give one to a crystal that really has none."], "caution": "Some of these results are doubtful; see the notes after them.", "values": {"surface_energy_J_per_m2": 0.66, "ionisation_energy_eV": 4.28, "electron_affinity_eV": 4.08, "ionisation_energy_hse06_eV": 4.42, "electron_affinity_hse06_eV": 3.79, "gap_at_face_eV": 0.2, "tensile_surface_stress_averaged_over_directions_N_per_m": -0.2, "outer_atoms_move_out_from_slab_middle_A": {"Bi": -0.36}, "moment_within_spheres_of_topmost_atoms_μB": {"Ru": 1.23}, "their_moment_within_spheres_in_the_crystal_μB": {"Ru": 1.29}}, "structure": {"cell": {"a": 5.198, "c": 4.924}, "sites": [["Bi", "1a", 0, 0, 0], ["Ru", "2d", "1/3", "2/3", 0.5], ["O", "6k", 0.3643, 0, 0.2838]], "relaxed_in": "r²SCAN", "starting_structure": "a calculated one from the Alexandria database", "slab": {"atoms": 108, "thickness_A": 29.5, "surface_cell": {"a": 5.2, "b": 9.0, "gamma": 90.0}}}, "ground_state": {"method": "r²SCAN", "program": "dft", "energy_above_hull_meV_per_atom": 28, "magnetic_order": "antiferromagnetic"}, "notes_on_the_results": {"notes": ["In HSE06 the crystal and the slab may have their open shells in different states, so its band edges are less sure.", "The values leave out spin–orbit coupling, which takes the crystal's gap from 0.20 to 0.12 eV, and can move both band edges. If it inverts the bands, the real face may have states that cross the gap.", "Another cut of this face gives 0.88 J/m², as the mean of its two sides.", "The remaining notes are on the crystal's structure and ground state.", "Without a U, the gap in r²SCAN of a compound with moments on an open d shell can be several times too narrow."]}, "run_times": {"this_property": ["The learned potential PET-OMat, first guess at the structure, which DFT may not use (18 atoms): 8 s on 4 vCPUs (AMD EPYC).", "The learned potential PET-OMat, screening and relaxations of candidate slabs, 4 runs: from 1.7 min (at most 96 atoms, 1 face) to 5.3 min (at most 200 atoms, 4 faces) on 16 vCPUs, summing to 14 min.", "r²SCAN single point, 3 runs (spin-polarised): from 25 s (18 atoms, 144 k-points) to 3.7 min (72 atoms, 8 k-points, cell with vacuum) on 4 vCPUs, summing to 5.6 min.", "r²SCAN single point (54 atoms, 121 k-points, spin-polarised, cell with vacuum): 7 s on one H100 GPU.", "r²SCAN single point, 10 runs (spin-polarised): from 39 s (36 atoms, 16 k-points, cell with vacuum) to 11 min (108 atoms, 55 k-points, cell with vacuum) on 16 vCPUs, summing to 47 min.", "r²SCAN single point (18 atoms, 847 k-points, spin-polarised): 25 s on 16 vCPUs (AMD EPYC).", "r²SCAN single point, 4 runs (spin-polarised): from 59 s (18 atoms, 198 k-points) to 2.8 min (36 atoms, 121 k-points, cell with vacuum) on 4 vCPUs (Intel Xeon 6975P-C), summing to 7.3 min.", "r²SCAN single point (72 atoms, 24 k-points, spin-polarised, cell with vacuum): 8 s on one H100 GPU.", "r²SCAN relaxation in a fixed cell (36 atoms, 25 k-points, spin-polarised, cell with vacuum, 7 steps): 6 s on one H100 GPU.", "r²SCAN relaxation in a fixed cell, 2 runs (spin-polarised, cell with vacuum): 41 s (36 atoms, 49 k-points, 3 steps) and 3.7 min (72 atoms, 15 k-points, 9 steps) on 16 vCPUs (AMD EPYC).", "r²SCAN relaxation in a fixed cell, 7 runs (spin-polarised, cell with vacuum): from 2.7 min (54 atoms, 49 k-points, 6 steps) to 15 min (144 atoms, 10 k-points, 8 steps) on 16 vCPUs (Intel Xeon), summing to 54 min.", "HSE06 single point with band energies (18 atoms, 48 k-points, bands at 6 k-points, spin-polarised): 59 s on 16 vCPUs (AMD EPYC).", "PBEsol+U single point, 3 runs (18 atoms, 12 k-points, spin-polarised): 9 to 27 s each on 4 vCPUs (AMD EPYC), summing to 52 s.", "PBEsol+U search for the lowest filling of the orbitals (18 atoms, 12 k-points, spin-polarised, light settings): 3.7 min on 4 vCPUs (AMD EPYC).", "PBEsol+U single point, 4 runs (18 atoms, 12 k-points, spin-polarised): 7 to 12 s each on 4 vCPUs (AMD EPYC), summing to 37 s.", "HSE06 single point with band energies, 3 runs (18 atoms, 48 k-points, spin-polarised): from 3.3 min (bands at 6 k-points) to 8.5 min (bands at 21 k-points) on 16 vCPUs, summing to 19 min.", "r²SCAN single point with band energies, 2 runs (18 atoms, bands at 1 k-point, spin-polarised): 12 s (48 k-points) and 13 s (108 k-points) on 4 vCPUs (Intel Xeon 6975P-C).", "r²SCAN single point with band energies, 2 runs (spin-polarised, cell with vacuum): 9.8 min (144 atoms, 12 k-points, bands at 14 k-points) and 15 min (108 atoms, 24 k-points, bands at 18 k-points) on 16 vCPUs (Intel Xeon).", "HSE06 single point, with its SCF unconverged, 2 runs (36 atoms, 16 k-points, spin-polarised, cell with vacuum): 5.3 to 14 min each on 16 vCPUs (Intel Xeon).", "HSE06 single point, 3 runs (spin-polarised, cell with vacuum): from 27 min to 33 min (both of those: 72 atoms, 8 k-points) on 16 vCPUs, summing to 89 min.", "Together these used 74 vCPU-hours and 20 s of an H100.", "These runs were for 4 cuts of its faces together."]}}